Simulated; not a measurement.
{"formula": "Li2CoSiO4", "space_group": "Pmn2_1", "property": "refractive index and optical absorption", "method": {"name": "r²SCAN+U by independent particles, moved to HSE06's gap, without excitons, local fields, phonons or spin–orbit coupling", "program": "dft", "known_error": "We have no test on magnets, and in our tests on 54 other crystals with direct gaps over 1.2 eV, it missed the refractive index measured below the gap by 3% on average."}, "notes": ["In a magnet one shift for all transitions is crude, and those within an ion's own shell, which colour many such crystals, are missing.", "The onsets share the error of HSE06's gap. In our tests on 44 magnetic insulators of 3d metals, HSE06 missed the measured gap, mostly an edge of absorption, by 0.7 eV on average, and was usually too wide.", "The remaining notes are on the crystal's structure and ground state.", "In our tests on oxides, the gap in r²SCAN with a U missed measured ones by 0.5 eV on average, and was about as often too wide as too narrow.", "r²SCAN+U can choose the wrong magnetic order, or give one to a crystal that really has none."], "caution": "Some of these results are doubtful; see the notes after them.", "values": {"refractive_index_at_long_wavelengths": 1.68, "electronic_permittivity": 2.83, "refractive_index_at_589_nm": 1.7, "refractive_index_at_589_nm_by_polarisation": {"along a": 1.71, "along b": 1.68, "along c": 1.71}, "birefringence_at_long_wavelengths": 0.023, "birefringence_at_589_nm": 0.026, "abbe_number": 52, "onset_of_direct_absorption_at_1_per_μm_eV": 5.11, "onset_above_band_gap_eV": 0.13, "onset_of_direct_absorption_at_10_per_μm_eV": 6.14, "direct_absorption_at_589_nm_per_μm": 0, "efficiency_of_an_ideal_solar_cell_0.5_μm_thick_by_direct_absorption_percent": 0.0}, "structure": {"cell": {"a": 6.137, "b": 5.371, "c": 4.922}, "sites": [["Li", "4b", 0.2483, 0.1668, 0], ["Co", "2a", 0, 0.3389, 0.499], ["Si", "2a", 0, 0.6741, 0.9926], ["O", "2a", 0, 0.3827, 0.0942], ["O", "2a", 0, 0.6767, 0.6602], ["O", "4b", 0.2179, 0.8188, 0.1028]], "relaxed_in": "r²SCAN+U (U = 2.3 eV on Co)", "starting_structure": "a calculated one from the Materials Project"}, "ground_state": {"method": "r²SCAN+U", "program": "dft", "energy_above_hull_meV_per_atom": 0, "magnetic_order": "antiferromagnetic"}, "notes_on_the_results": {"notes": ["Every transition is moved up by 1.13 eV, which makes the least direct gap 5.00 eV, as in HSE06. That is also its band gap, to within 0.02 eV.", "The transition across r²SCAN+U's least direct gap is forbidden or nearly so: its Kane energy 2|p|²/m is under 0.01 eV. The first transition at that point whose mean Kane energy is 1 eV or more lies 2.74 eV higher.", "Some polarisation reaches 1 per μm at 5.00 eV, and each has done so by 5.13 eV. But they don't all reach it at once until 5.59 eV. By axis, it is first reached at 5.12 eV along a, 5.00 eV along b and 5.10 eV along c.", "Up to 12 eV, the mean ε₂, smoothed by 0.1 eV, has a peak of 1.2 at 6.3 eV.", "The order of its spins splits polarisations that the given structure makes alike, so the spread of the onsets is unsure, and the birefringence may owe something to that order."]}, "run_times": {"this_property": ["HSE06 single point with band energies (32 atoms, 16 k-points, bands at 1 k-point, spin-polarised): 64 s on 16 vCPUs (AMD EPYC).", "r²SCAN+U single point with independent-particle optics (32 atoms, 120 k-points, 60-point k-mesh for the optics, 201 bands, k·p interpolation between the k-points, spin-polarised): 2.3 min on 16 vCPUs (Intel Xeon).", "r²SCAN+U single point with independent-particle optics (32 atoms, 120 k-points, 1 k-point for the optics, 69 empty bands, spin-polarised): 2.8 min on 16 vCPUs (Intel Xeon).", "Together these used 98 vCPU-minutes."]}}